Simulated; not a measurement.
{"formula": "CdBeTe2", "space_group": "Pmc2_1", "property": "infrared spectrum", "method": {"name": "r²SCAN+rVV10, from the harmonic vibrations at Γ and the Born charges, with the response to a field in r²SCAN", "program": "dft", "known_error": "In our tests of r²SCAN on 200 measured infrared and Raman lines of 41 crystals, half of the frequencies were within 1.6% and nine in ten within 7%, soft ones worst, but no intensity was compared with a measurement."}, "notes": ["By symmetry, the optical modes are 4A2, seen in Raman spectra alone; and 7A1 + 3B1 + 7B2, seen in both Raman and infrared spectra.", "Only a few kinds of bond are examined in naming a mode's motion, so it may also stretch others.", "The lines are at their harmonic, transverse frequencies. Stability away from Γ wasn't calculated. Intensities are areas, averaged over directions and for a mole of the formula as it's written. A relative one has the largest as 100, and is null where symmetry forbids the line. Brackets give the direction of the field that is absorbed. Only the main shares of the kinetic energy are given.", "The values leave out spin–orbit coupling.", "The remaining notes are on the crystal's structure and ground state.", "The gap in r²SCAN+rVV10 is typically 20 to 30% too narrow, by our tests.", "With spin–orbit coupling a gap in r²SCAN+rVV10 is usually too narrow, so it needn't be nearer the real one than the gap without."], "values": {"infrared_active_lines": 17, "strongest_line_cm-1": 365, "its_intensity_km_per_mol": 361, "total_intensity_km_per_mol": 1101, "highest_polar_longitudinal_frequency_cm-1": 478, "lines": [{"frequency_cm-1": 35, "symmetry": "A2", "relative_intensity": null, "raman_active": true, "kinetic_energy": "Cd 56%, Te 44%"}, {"frequency_cm-1": 40, "symmetry": "A1 (∥ c)", "relative_intensity": 0, "raman_active": true, "kinetic_energy": "Te 55%, Cd 44%"}, {"frequency_cm-1": 55, "symmetry": "A2", "relative_intensity": null, "raman_active": true, "kinetic_energy": "Te 95%"}, {"frequency_cm-1": 58, "symmetry": "B1 (∥ a)", "relative_intensity": 1, "raman_active": true, "kinetic_energy": "Te 67%, Cd 29%"}, {"frequency_cm-1": 62, "symmetry": "B2 (∥ b)", "relative_intensity": 0, "raman_active": true, "kinetic_energy": "Te 51%, Cd 48%"}, {"frequency_cm-1": 87, "symmetry": "A1 (∥ c)", "relative_intensity": 3, "raman_active": true, "kinetic_energy": "Te 66%, Cd 30%"}, {"frequency_cm-1": 116, "symmetry": "B2 (∥ b)", "relative_intensity": 5, "raman_active": true, "kinetic_energy": "Te 66%, Cd 33%"}, {"frequency_cm-1": 135, "symmetry": "A1 (∥ c)", "relative_intensity": 0, "raman_active": true, "kinetic_energy": "Te 97%"}, {"frequency_cm-1": 141, "symmetry": "B2 (∥ b)", "relative_intensity": 0, "raman_active": true, "kinetic_energy": "Te 94%"}, {"frequency_cm-1": 145, "symmetry": "A2", "relative_intensity": null, "raman_active": true, "kinetic_energy": "Te 56%, Cd 44%"}, {"frequency_cm-1": 145, "symmetry": "B1 (∥ a)", "relative_intensity": 9, "raman_active": true, "kinetic_energy": "Te 59%, Cd 41%"}, {"frequency_cm-1": 151, "symmetry": "A1 (∥ c)", "relative_intensity": 2, "raman_active": true, "kinetic_energy": "Cd 61%, Te 39%"}, {"frequency_cm-1": 156, "symmetry": "B2 (∥ b)", "relative_intensity": 13, "raman_active": true, "kinetic_energy": "Te 55%, Cd 45%"}, {"frequency_cm-1": 160, "symmetry": "A1 (∥ c)", "relative_intensity": 11, "raman_active": true, "kinetic_energy": "Te 67%, Cd 33%"}, {"frequency_cm-1": 163, "symmetry": "B2 (∥ b)", "relative_intensity": 0, "raman_active": true, "kinetic_energy": "Te 61%, Cd 39%"}, {"frequency_cm-1": 365, "symmetry": "B1 (∥ a)", "relative_intensity": 100, "raman_active": true, "kinetic_energy": "Be 94%", "motion": "stretches Be–Te"}, {"frequency_cm-1": 375, "symmetry": "A2", "relative_intensity": null, "raman_active": true, "kinetic_energy": "Be 95%", "motion": "stretches Be–Te"}, {"frequency_cm-1": 418, "symmetry": "A1 (∥ c)", "relative_intensity": 48, "raman_active": true, "kinetic_energy": "Be 94%", "motion": "stretches Be–Te"}, {"frequency_cm-1": 429, "symmetry": "A1 (∥ c)", "relative_intensity": 46, "raman_active": true, "kinetic_energy": "Be 97%", "motion": "stretches Be–Te"}, {"frequency_cm-1": 432, "symmetry": "B2 (∥ b)", "relative_intensity": 15, "raman_active": true, "kinetic_energy": "Be 97%", "motion": "stretches Be–Te"}, {"frequency_cm-1": 465, "symmetry": "B2 (∥ b)", "relative_intensity": 49, "raman_active": true, "kinetic_energy": "Be 97%", "motion": "stretches Be–Te"}]}, "structure": {"cell": {"a": 4.213, "b": 7.512, "c": 7.067}, "sites": [["Cd", "2a", 0, 0.1721, 0], ["Be", "2b", 0.5, 0.343, 0.4931], ["Te", "2a", 0, 0.1895, 0.3964], ["Te", "2b", 0.5, 0.3661, 0.8405]], "relaxed_in": "r²SCAN+rVV10", "starting_structure": "a calculated one from the Alexandria database"}, "ground_state": {"method": "r²SCAN+rVV10", "program": "dft", "energy_above_hull_meV_per_atom": 40, "magnetic_order": "none"}, "notes_on_the_results": {"notes": ["The Born charges, as means over directions and each element's atoms, are 2.09 for Cd, 1.59 for Be and −1.84 for Te.", "The remaining notes are on the crystal's structure and ground state.", "Another structure of this formula, one built by analogy in space group I-42d, lies 22 meV per atom below the crystal."]}, "run_times": {"this_property": ["r²SCAN+rVV10 finite-difference Γ-point phonons with their ground state (8 atoms, 72 k-points): 69 s on 16 vCPUs (Intel Xeon).", "r²SCAN DFPT permittivity and Born charges with their ground state (8 atoms, 72 k-points, further k-points of its own for the field's response): 33 s on 16 vCPUs (AMD EPYC).", "Together these used 27 vCPU-minutes."]}}